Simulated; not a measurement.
{"material": "amorphous Zr₆₅Co₃₅", "nominal_atomic_percent": {"Co": 35.0, "Zr": 65.0}, "how_its_cells_were_made": "The learned potential PET-OMat-S 1.0 cooled 6 melts of about 99 atoms (starting temperature 1800 to 2100 K) at 14 to 16 K/ps, with its pressure corrected to DFT's, to 45% of their starting temperature, and then to 300 K in a few ps. VASP, in r²SCAN at one k-point, with collinear spin from a ferromagnetic start, then relaxed each glass's atoms and volume at 0 K. So fast a quench leaves more disorder than a real glass has, and the composition may really crystallise or unmix.", "cell": "Number 2 of 6. One cell's values scatter about the glass's.", "atoms_in_the_cell": {"Co": 34, "Zr": 64}, "structure": {"method": "A learned potential's quench, relaxed in r²SCAN by VASP.", "cubic_cell_side_angstrom": 12.185, "positions_angstrom": {"Co": [[9.93, 1.94, 9.38], [11.05, 6.9, 8.46], [2.98, 2.26, 6.45], [10.08, 10.86, 11.51], [6.28, 9.55, 10.46], [8.26, 6.14, 3.95], [10.72, 11.07, 7.47], [2.03, 0.42, 10.85], [4.65, 6.61, 7.95], [4.41, 1.65, 10.99], [1.47, 8.54, 11.33], [8.19, 2.46, 7.76], [1.36, 5.13, 4.34], [8.66, 6.32, 9.2], [5.07, 0.3, 6.71], [3.72, 6.77, 0.08], [0.2, 1.39, 0.62], [6.05, 0.58, 4.33], [4.17, 3.06, 8.74], [4.37, 8.82, 3.34], [8.25, 9.59, 1.53], [3.0, 11.04, 6.7], [0.4, 7.58, 4.77], [8.1, 10.81, 3.97], [10.93, 3.87, 5.95], [2.87, 11.19, 2.43], [5.92, 8.4, 6.3], [5.63, 3.69, 10.68], [7.05, 4.57, 0.61], [0.52, 5.03, 9.51], [5.12, 2.02, 2.83], [9.42, 8.66, 8.36], [0.26, 9.69, 2.58], [11.25, 5.76, 1.21]], "Zr": [[6.52, 6.18, 11.09], [5.49, 11.29, 2.3], [6.65, 4.62, 8.25], [4.18, 11.32, 11.44], [4.28, 4.26, 0.68], [5.55, 2.64, 6.07], [3.7, 5.21, 9.85], [5.24, 10.41, 5.19], [8.02, 0.97, 2.94], [8.87, 11.41, 9.09], [7.72, 0.38, 6.29], [9.46, 3.78, 1.33], [0.76, 3.52, 1.91], [8.53, 3.57, 5.42], [3.55, 3.89, 3.75], [1.38, 6.79, 2.57], [3.1, 1.28, 1.31], [10.38, 8.39, 3.73], [10.53, 11.35, 4.84], [3.41, 0.63, 4.57], [1.88, 10.36, 9.24], [11.51, 3.3, 11.12], [3.33, 0.78, 8.59], [2.23, 2.88, 11.04], [0.89, 2.77, 5.05], [1.95, 9.81, 4.5], [11.33, 9.35, 9.94], [1.41, 7.25, 9.03], [11.83, 8.89, 6.82], [10.18, 4.36, 8.34], [8.48, 6.71, 1.52], [6.13, 5.92, 5.48], [8.61, 8.69, 11.05], [6.69, 4.05, 2.97], [9.35, 6.65, 6.3], [6.87, 7.82, 8.42], [0.3, 5.74, 6.6], [10.32, 6.1, 11.0], [3.47, 8.72, 7.23], [5.02, 6.56, 2.27], [5.7, 10.74, 8.35], [10.54, 1.5, 6.92], [3.34, 4.68, 6.9], [0.74, 0.26, 3.01], [0.88, 12.13, 6.61], [6.02, 8.78, 0.61], [6.24, 1.96, 0.56], [0.95, 2.91, 8.25], [7.08, 8.5, 3.67], [8.28, 3.52, 10.7], [9.81, 1.02, 12.07], [6.45, 1.46, 9.15], [0.79, 11.07, 0.18], [3.18, 6.98, 4.95], [10.25, 11.03, 1.94], [7.36, 11.43, 11.87], [8.43, 9.59, 6.29], [11.35, 8.34, 0.72], [11.87, 0.41, 9.74], [10.85, 5.26, 3.77], [4.1, 8.28, 10.28], [10.66, 1.94, 3.34], [2.96, 8.98, 1.27], [1.26, 5.88, 11.86]]}}, "density": {"method": "The volume that VASP's r²SCAN gave after the learned potential's quench.", "known_error": "Against 31 measured amorphous metals it was 3% high on average, and its root-mean-square error in a change was 9%.", "g_per_cm3": 7.2}}